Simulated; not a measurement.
{"material": "Cu(111) on Sr-ended SrHfO₃(101) (orthorhombic perovskite structure)", "family": "metal films on oxides and halides", "design": {"metal": "Cu(111)", "substrate": "SrHfO3(101):Sr"}, "interface": "Cu(111) on Sr-ended SrHfO₃(101) (orthorhombic perovskite structure)", "metal_structure": "fcc", "model": "A clean film on a clean face, at 0 K. It is strained to a common cell with at least six of its atoms to a layer, and never to a smaller one or a multiple of that, even where the two lattices match, so it usually meets the face at many different sites. The work of adhesion is the work to part them, or twice the metal's surface energy if that is less. The contact angle follows from it by the Young–Dupré equation.", "method": "r²SCAN+rVV10 with PAW at 450 eV, in the DFT code. The learned potential PET-MAD searched for the face's reconstruction and the film's placing, and DFT relaxed the lowest that it found, with the ceramic's lower half held and the film's outer layers rigid. There is no dipole correction. Each material's crystal and surface energy, and an insulator's band edges, were calculated once beforehand, and aren't among this design's timed runs.", "check_against_measurements": {"summary": "The work of adhesion was compared with published wetting, mostly read at second hand (Harding 1970, Ogino 1973, Li 1992, Gladkikh 2015, and others). Nearly all is of liquid drops, whose works were divided by 0.78, the median ratio of the liquids' measured tensions to the calculated surface energies. On 46 pairs, changes were 0.73 J/m² off, against 0.84 for predicting none, but changes of substrate alone were no better than predicting none, and Fe, Co and Ni on silica came out about 1 J/m² too low. So the least change is supported only for a change of metal. A single contact angle, fitted to all pairs, does better, at 0.60. Pairs that reacted in the laboratory were left out, though some are allowed here, such as Ti on MgO. The angle was not scored, and the height and the barrier are unchecked. Three pairs that were found later, on Y₂O₃ and BaTiO₃, were missed by 0.4 to 0.6 J/m², and leave those figures nearly as they are. Only 16 of the listed crystals were compared, so the rest are unchecked, as are films of Sb, Bi and compounds.", "properties": {"work of adhesion": {"bar": "missed, with an error in a change of 0.73 J/m² where at most 0.45 was allowed, and 73% of signs right where 80% were needed", "least_change_taken_as_resolved": "0.8 J/m²"}}, "failed": {"a work of adhesion's change between two substrates": "an error in a change of 0.68 J/m², against a bar of 0.45 and 0.60 for predicting no change"}}, "warnings": ["This face's ending names its highest atoms, or an ionic crystal's highest cation, which needn't make up its whole outer plane.", "To fit the cell, the film is strained by over 7% in one direction, far more than a thick film would hold. The work to part is that strained film's, while the metal's surface energy, which sets the contact angle and caps the work of adhesion, is the unstrained one."], "work_of_adhesion_J_per_m2": 1.02, "work_to_part_J_per_m2": 1.02, "work_to_part_before_sides_relax_J_per_m2": 1.54, "work_to_part_by_PET_MAD_J_per_m2": 0.78, "given_back_as_sides_relax_J_per_m2": {"film": 0.45, "ceramic": 0.08}, "contact_angle_degrees": 117, "metal_surface_energy_J_per_m2": 1.85, "ceramic_surface_energy_mean_of_both_faces_J_per_m2": 1.5, "first_layer_above_highest_ceramic_atom_angstrom": 2.43, "first_layer_to_nearest_ceramic_atom": {"Cu–O": {"least_angstrom": 2.02, "mean_angstrom": 3.02, "film_atoms": 12, "film_atoms_near_the_least": 4, "near_means_within_angstrom": 0.35}, "Cu–Hf": {"least_angstrom": 4.03, "mean_angstrom": 4.85, "film_atoms": 12, "film_atoms_near_the_least": 4, "near_means_within_angstrom": 0.35}, "Cu–Sr": {"least_angstrom": 2.92, "mean_angstrom": 3.2, "film_atoms": 12, "film_atoms_near_the_least": 6, "near_means_within_angstrom": 0.35}}, "in_the_top_angstrom_of_a_cell_of_the_bare_face": "4 O and 4 Sr", "area_angstrom2": 66.4, "film_principal_strains": [0.0775, -0.0649], "angle_as_laid_between_film_shortest_in_plane_bond_and_face_shortest_repeat_degrees": 0.0, "k_mesh": [3, 3, 1], "electron_barrier_with_HSE06_edges_eV": 2.52, "ceramic_HSE06_gap_on_its_mesh_eV": 5.88, "barrier_range_over_the_middle_atoms_eV": 0.32, "barrier_definition": "The bulk's HSE06 conduction edge, lined up on the electrostatic potential at the slab's middle atoms, less the slab's r²SCAN+rVV10 Fermi level. The range is the span of those atoms' line-ups. That span is between single sites of a thin, relaxed slab, and isn't the mean's error. In 173 test designs the innermost atoms alone moved the mean by at most about 0.25 eV.", "bulk_HSE06_and_r2SCAN_edges_seconds_on_16_CPUs": 79, "crystals": ["SrHfO₃ is indexed in Pnma, with a = 5.781 Å, b = 8.139 Å, c = 5.754 Å, as DFT relaxed it. It started from the Materials Project's entry mp-3378, which PET-MAD relaxed first."], "structure_relaxed_by_PET_MAD": {"cell_angstrom": [[0.0, 8.139, 0.0], [-8.156, 0.0, 0.0], [0.0, 0.0, 30.321]], "elements": ["O", "O", "O", "O", "Hf", "Hf", "Hf", "Hf", "O", "O", "O", "O", "Sr", "Sr", "O", "O", "O", "O", "Sr", "Sr", "O", "O", "O", "O", "Hf", "Hf", "Hf", "Hf", "O", "O", "O", "O", "Sr", "Sr", "O", "O", "O", "O", "Sr", "Sr", "O", "O", "O", "O", "Hf", "Hf", "Hf", "Hf", "O", "O", "O", "O", "Sr", "Sr", "O", "O", "O", "O", "Sr", "Sr", "Cu", "Cu", "Cu", "Cu", "Cu", "Cu", "Cu", "Cu", "Cu", "Cu", "Cu", "Cu", "Cu", "Cu", "Cu", "Cu", "Cu", "Cu", "Cu", "Cu", "Cu", "Cu", "Cu", "Cu", "Cu", "Cu", "Cu", "Cu", "Cu", "Cu", "Cu", "Cu", "Cu", "Cu", "Cu", "Cu", "Cu", "Cu", "Cu", "Cu", "Cu", "Cu", "Cu", "Cu", "Cu", "Cu", "Cu", "Cu"], "positions_angstrom": [[-6.122, 2.038, 5.5], [-4.033, 4.129, 5.71], [-4.033, 8.087, 5.711], [-1.865, 6.107, 5.634], [-6.05, 0.064, 5.914], [-2.015, 8.111, 5.94], [-2.015, 4.103, 5.939], [-6.05, 4.012, 5.914], [-2.011, 2.037, 6.118], [-8.111, 0.047, 6.132], [-8.111, 4.029, 6.132], [-6.13, 6.108, 6.062], [-4.105, 6.106, 7.646], [-8.143, 6.106, 7.68], [-5.843, 3.756, 7.849], [-5.844, 0.319, 7.849], [-2.254, 7.852, 7.866], [-2.255, 4.36, 7.866], [-8.049, 2.038, 7.774], [-3.907, 2.037, 7.86], [-1.764, 2.035, 9.518], [-8.105, 4.385, 9.659], [-8.106, 7.824, 9.66], [-5.722, 6.105, 9.631], [-1.977, 0.008, 9.923], [-6.075, 0.005, 9.916], [-6.074, 4.066, 9.916], [-1.978, 4.063, 9.923], [-6.416, 2.035, 10.115], [-4.029, 0.302, 10.154], [-4.029, 3.768, 10.154], [-2.215, 6.104, 10.237], [0.001, 6.106, 11.806], [-4.129, 6.105, 11.846], [-1.75, 3.739, 11.951], [-1.749, 0.332, 11.95], [-6.296, 7.889, 11.949], [-6.296, 4.323, 11.948], [-3.91, 2.035, 12.001], [-8.024, 2.037, 12.048], [-5.749, 2.037, 13.811], [-4.011, 4.391, 13.769], [-4.012, 7.822, 13.77], [-1.621, 6.107, 13.714], [-6.06, 8.125, 14.02], [-6.059, 4.087, 14.02], [-1.982, 0.006, 14.022], [-1.982, 4.068, 14.022], [-2.333, 2.037, 14.264], [-8.09, 0.34, 14.197], [-8.09, 3.734, 14.199], [-6.339, 6.108, 14.208], [-4.052, 6.105, 15.818], [-0.092, 6.104, 15.826], [-5.857, 3.959, 16.073], [-5.863, 0.122, 16.074], [-2.091, 7.788, 16.041], [-2.094, 4.429, 16.041], [-7.99, 2.033, 16.012], [-4.125, 2.038, 16.017], [-10.13, 10.177, 18.686], [-12.179, 11.577, 18.871], [-6.096, 10.177, 18.769], [-8.121, 11.629, 18.845], [-10.174, 12.784, 18.068], [-12.215, 14.246, 18.788], [-6.051, 12.731, 18.022], [-8.07, 14.243, 18.775], [-10.174, 7.571, 18.071], [-12.181, 8.778, 18.872], [-6.052, 7.625, 18.018], [-8.12, 8.726, 18.845], [-10.139, 8.732, 20.621], [-12.189, 10.18, 20.808], [-6.06, 8.696, 20.641], [-8.083, 10.179, 20.776], [-10.138, 11.63, 20.617], [-12.169, 12.953, 20.835], [-6.061, 11.662, 20.638], [-8.108, 12.955, 20.838], [-10.138, 14.249, 20.223], [-12.167, 7.404, 20.835], [-6.063, 14.251, 20.223], [-8.109, 7.403, 20.836], [-9.702, 7.467, 22.765], [-11.741, 8.824, 22.765], [-5.624, 7.467, 22.765], [-7.663, 8.824, 22.765], [-9.702, 10.18, 22.765], [-11.741, 11.537, 22.765], [-5.624, 10.18, 22.765], [-7.663, 11.537, 22.765], [-9.702, 12.893, 22.765], [-11.741, 14.25, 22.765], [-5.624, 12.893, 22.765], [-7.663, 14.25, 22.765], [-11.061, 10.18, 24.821], [-13.1, 11.537, 24.821], [-6.983, 10.18, 24.821], [-9.022, 11.537, 24.821], [-11.061, 12.893, 24.821], [-13.1, 14.25, 24.821], [-6.983, 12.893, 24.821], [-9.022, 14.25, 24.821], [-11.061, 7.467, 24.821], [-13.1, 8.824, 24.821], [-6.983, 7.467, 24.821], [-9.022, 8.824, 24.821]]}, "structure_relaxed_by_DFT": {"cell_angstrom": [[0.0, 8.139, 0.0], [-8.156, 0.0, 0.0], [0.0, 0.0, 30.321]], "elements": ["O", "O", "O", "O", "Hf", "Hf", "Hf", "Hf", "O", "O", "O", "O", "Sr", "Sr", "O", "O", "O", "O", "Sr", "Sr", "O", "O", "O", "O", "Hf", "Hf", "Hf", "Hf", "O", "O", "O", "O", "Sr", "Sr", "O", "O", "O", "O", "Sr", "Sr", "O", "O", "O", "O", "Hf", "Hf", "Hf", "Hf", "O", "O", "O", "O", "Sr", "Sr", "O", "O", "O", "O", "Sr", "Sr", "Cu", "Cu", "Cu", "Cu", "Cu", "Cu", "Cu", "Cu", "Cu", "Cu", "Cu", "Cu", "Cu", "Cu", "Cu", "Cu", "Cu", "Cu", "Cu", "Cu", "Cu", "Cu", "Cu", "Cu", "Cu", "Cu", "Cu", "Cu", "Cu", "Cu", "Cu", "Cu", "Cu", "Cu", "Cu", "Cu", "Cu", "Cu", "Cu", "Cu", "Cu", "Cu", "Cu", "Cu", "Cu", "Cu", "Cu", "Cu"], "positions_angstrom": [[-6.122, 2.038, 5.5], [-4.033, 4.129, 5.71], [-4.033, 8.087, 5.711], [-1.865, 6.107, 5.634], [-6.05, 0.064, 5.914], [-2.015, 8.111, 5.94], [-2.015, 4.103, 5.939], [-6.05, 4.012, 5.914], [-2.011, 2.037, 6.118], [-8.111, 0.047, 6.132], [-8.111, 4.029, 6.132], [-6.13, 6.108, 6.062], [-4.105, 6.106, 7.646], [-8.143, 6.106, 7.68], [-5.843, 3.756, 7.849], [-5.844, 0.319, 7.849], [-2.254, 7.852, 7.866], [-2.255, 4.36, 7.866], [-8.049, 2.038, 7.774], [-3.907, 2.037, 7.86], [-1.764, 2.035, 9.518], [-8.105, 4.385, 9.659], [-8.106, 7.824, 9.66], [-5.722, 6.105, 9.631], [-1.977, 0.008, 9.923], [-6.075, 0.005, 9.916], [-6.074, 4.066, 9.916], [-1.978, 4.063, 9.923], [-6.416, 2.035, 10.115], [-4.029, 0.302, 10.154], [-4.029, 3.768, 10.154], [-2.215, 6.104, 10.237], [0.002, 6.105, 11.792], [-4.137, 6.105, 11.835], [-1.76, 3.734, 11.949], [-1.76, 0.338, 11.949], [-6.297, 7.893, 11.943], [-6.298, 4.318, 11.943], [-3.921, 2.035, 11.992], [-8.029, 2.035, 12.034], [-5.766, 2.036, 13.811], [-4.023, 4.382, 13.764], [-4.023, 7.829, 13.764], [-1.638, 6.105, 13.688], [-6.072, 8.123, 14.009], [-6.072, 4.088, 14.009], [-1.992, -0.002, 14.005], [-1.992, 4.073, 14.005], [-2.325, 2.036, 14.274], [-8.1, 0.332, 14.18], [-8.1, 3.74, 14.18], [-6.357, 6.105, 14.177], [-4.07, 6.106, 15.784], [-0.1, 6.106, 15.79], [-5.869, 3.974, 16.061], [-5.868, 0.098, 16.061], [-2.1, 7.761, 16.022], [-2.1, 4.45, 16.022], [-8.037, 2.036, 15.964], [-4.136, 2.036, 15.966], [-10.146, 10.177, 18.616], [-12.185, 11.571, 18.78], [-6.096, 10.177, 18.677], [-8.124, 11.604, 18.759], [-10.168, 12.778, 18.032], [-12.202, 14.247, 18.722], [-6.056, 12.743, 18.01], [-8.062, 14.248, 18.706], [-10.167, 7.576, 18.031], [-12.184, 8.783, 18.78], [-6.055, 7.611, 18.011], [-8.124, 8.75, 18.759], [-10.115, 8.729, 20.535], [-12.156, 10.177, 20.702], [-6.038, 8.713, 20.552], [-8.066, 10.178, 20.681], [-10.115, 11.626, 20.535], [-12.146, 12.94, 20.728], [-6.038, 11.642, 20.552], [-8.08, 12.943, 20.727], [-10.116, 14.247, 20.217], [-12.146, 7.415, 20.728], [-6.041, 14.247, 20.23], [-8.08, 7.412, 20.727], [-9.707, 7.464, 22.648], [-11.746, 8.821, 22.648], [-5.629, 7.464, 22.648], [-7.668, 8.821, 22.648], [-9.707, 10.177, 22.648], [-11.746, 11.534, 22.648], [-5.629, 10.177, 22.648], [-7.668, 11.534, 22.648], [-9.707, 12.89, 22.648], [-11.746, 14.247, 22.648], [-5.629, 12.89, 22.648], [-7.668, 14.247, 22.648], [-11.066, 10.177, 24.704], [-13.105, 11.534, 24.704], [-6.988, 10.177, 24.704], [-9.027, 11.534, 24.704], [-11.066, 12.89, 24.704], [-13.105, 14.247, 24.704], [-6.988, 12.89, 24.704], [-9.027, 14.247, 24.704], [-11.066, 7.464, 24.704], [-13.105, 8.821, 24.704], [-6.988, 7.464, 24.704], [-9.027, 8.821, 24.704]]}, "run_times": ["search of a film's placings with PET-MAD (108 atoms): 122 s on 16 vCPUs (AMD EPYC).", "r²SCAN+rVV10 relaxation of a slab, 5 runs (48 to 108 atoms): 36 to 984 s each on 16 vCPUs (AMD EPYC, Intel Xeon).", "r²SCAN+rVV10 levels of a slab (108 atoms): 108 s on 16 vCPUs (Intel Xeon)."]}